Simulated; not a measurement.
{"formula": "Si2(CN2)N2", "space_group": "Aea2", "property": "phonon spectrum", "method": {"name": "harmonic phonons by finite displacements in r²SCAN", "program": "Our DFT code for the forces and phonopy 4.13 for the interpolation, with our own scripts for the force constants and sums", "known_error": "In our tests of r²SCAN, 11 of 136 crystals with a measured structure had an imaginary mode, and in 7 crystals whose lowest mode was at 20i to 73i cm⁻¹, VASP's lay within 9 cm⁻¹ of it."}, "notes": ["The force constants are from frozen waves at 12 distinct wavevectors, on a superlattice that is at least 10 Å across.", "The LO–TO splitting is from Born charges and ε∞ found by perturbation theory in our DFT code with r²SCAN.", "The optical frequencies at Γ are without the shift of the longitudinal modes.", "The zone's boundary is listed only where a wave doubles the cell.", "The dispersion's lines are in the reciprocal axes of the conventional cell, and run from Γ up to the wave that doubles the primitive cell. A point with * is interpolated, which is least sure for the lowest branches, and can make a real mode imaginary. At ζ = 0 the longitudinal modes have their shift for that direction.", "A negative frequency is an imaginary one.", "Wavevectors q are in the reciprocal axes of the conventional cell. After ≡ comes the shortest equivalent one.", "The remaining notes are on the crystal's structure and ground state.", "The gap in r²SCAN is typically 20 to 30% too narrow, by our tests."], "caution": "Some of these results are doubtful; see the notes after them.", "values": {"has_imaginary_modes": true, "most_imaginary_frequency_cm-1": -43, "most_imaginary_at": "q = (0, 0, 1) ≡ (0, 1, 0)", "highest_frequency_cm-1": 2479, "optical_frequencies_at_gamma_cm-1": [99, 143, 154, 162, 176, 192, 203, 210, 289, 333, 389, 426, 436, 439, 449, 510, 518, 539, 555, 555, 571, 629, 633, 635, 705, 749, 762, 893, 898, 917, 931, 936, 961, 998, 1005, 1614, 1626, 2273, 2334], "highest_longitudinal_frequency_at_gamma_cm-1": 2478, "frequencies_at_zone_boundary_cm-1": {"q = (0, 0, 1) ≡ (0, 1, 0)": [-43, -31, 131, 134, 138, 157, 173, 183, 215, 219, 271, 324, 335, 343, 395, 407, 444, 453, 457, 538, 556, 556, 557, 575, 599, 612, 680, 712, 750, 864, 894, 917, 921, 937, 940, 972, 995, 1044, 1614, 1627, 2275, 2479], "q = (1/2, 0, 0)": [42, 42, 139, 139, 148, 148, 198, 198, 219, 219, 276, 276, 350, 350, 436, 436, 438, 438, 507, 507, 551, 551, 561, 561, 618, 618, 671, 671, 753, 753, 903, 903, 919, 919, 979, 979, 1066, 1066, 1619, 1619, 2304, 2304], "q = (1/2, 1/2, 1/2)": [94, 94, 131, 131, 168, 168, 184, 184, 246, 246, 337, 337, 341, 341, 385, 385, 419, 419, 496, 496, 544, 544, 571, 571, 603, 603, 676, 676, 773, 773, 921, 921, 923, 923, 1008, 1008, 1032, 1032, 1618, 1618, 2306, 2306], "q = (0, 1/2, 1/2)": [105, 105, 130, 130, 153, 153, 188, 188, 225, 225, 283, 283, 327, 327, 397, 397, 428, 428, 505, 505, 547, 547, 566, 566, 607, 607, 709, 709, 773, 773, 910, 910, 922, 922, 987, 987, 1040, 1040, 1618, 1618, 2312, 2312], "q = (1/2, 0, 1) ≡ (1/2, 1, 0)": [115, 115, 131, 131, 152, 152, 200, 200, 258, 258, 267, 267, 362, 362, 396, 396, 452, 452, 483, 483, 548, 548, 563, 563, 609, 609, 676, 676, 778, 778, 903, 903, 950, 950, 978, 978, 1029, 1029, 1619, 1619, 2340, 2340]}, "dispersion_cm-1": {"(ζ, 0, 0)": {"ζ = 0": [0, 0, 0, 102, 143, 154, 162, 176, 192, 203, 210, 295, 333, 389, 426, 439, 449, 460, 510, 518, 544, 555, 555, 571, 629, 633, 635, 705, 753, 762, 893, 898, 931, 936, 961, 998, 1005, 1087, 1614, 1626, 2282, 2334], "ζ = 1/4*": [-22, 66, 96, 131, 155, 158, 184, 188, 201, 210, 214, 284, 356, 369, 396, 438, 474, 480, 489, 500, 547, 554, 556, 567, 618, 628, 654, 694, 752, 757, 898, 899, 926, 928, 968, 986, 1034, 1083, 1615, 1624, 2288, 2324], "ζ = 1/2": [42, 42, 139, 139, 148, 148, 198, 198, 219, 219, 276, 276, 350, 350, 436, 436, 438, 438, 507, 507, 551, 551, 561, 561, 618, 618, 671, 671, 753, 753, 903, 903, 919, 919, 979, 979, 1066, 1066, 1619, 1619, 2304, 2304]}, "(0, ζ, 0)": {"ζ = 0": [0, 0, 0, 99, 143, 155, 162, 176, 192, 206, 210, 289, 333, 389, 427, 436, 439, 449, 518, 539, 540, 555, 557, 571, 633, 634, 635, 705, 749, 834, 893, 917, 931, 936, 949, 961, 1005, 1055, 1614, 1626, 2273, 2478], "ζ = 1/2*": [-27, -24, 103, 134, 153, 163, 167, 174, 200, 209, 213, 279, 333, 390, 416, 421, 440, 452, 497, 538, 541, 556, 557, 572, 607, 624, 671, 709, 751, 846, 894, 917, 926, 938, 944, 966, 1001, 1049, 1614, 1629, 2274, 2478], "ζ = 1": [-43, -31, 131, 134, 138, 157, 173, 183, 215, 219, 271, 324, 335, 343, 395, 407, 444, 453, 457, 538, 556, 556, 557, 575, 599, 612, 680, 712, 750, 864, 894, 917, 921, 937, 940, 972, 995, 1044, 1614, 1627, 2275, 2479]}, "(0, 0, ζ)": {"ζ = 0": [0, 0, 0, 99, 143, 154, 162, 176, 198, 203, 210, 289, 342, 389, 426, 436, 448, 449, 510, 518, 539, 555, 562, 571, 629, 633, 635, 705, 749, 762, 898, 917, 927, 931, 961, 998, 1005, 1081, 1614, 1627, 2273, 2334], "ζ = 1/2*": [65, 112, 119, 145, 148, 152, 176, 200, 218, 236, 271, 320, 321, 327, 373, 402, 410, 466, 478, 512, 547, 548, 560, 568, 598, 628, 691, 720, 770, 775, 909, 911, 922, 922, 976, 1006, 1023, 1048, 1618, 1618, 2299, 2325], "ζ = 1": [-43, -31, 131, 134, 138, 157, 173, 183, 215, 219, 271, 324, 335, 343, 395, 407, 444, 453, 457, 538, 556, 556, 557, 575, 599, 612, 680, 712, 750, 864, 894, 917, 921, 937, 940, 972, 995, 1044, 1614, 1627, 2275, 2479]}}, "density_of_states": {"bin_width_cm-1": 200, "percent_of_modes": [18, 18, 22, 13, 14, 5, 0, 0, 5, 0, 0, 4, 0], "percent_imaginary": 0.1}, "mean_frequency_cm-1": null, "zero_point_energy_meV_per_atom": null, "vibrational_entropy_J_per_K_mol_atoms": null, "isochoric_heat_capacity_J_per_K_mol_atoms": null}, "structure": {"cell": {"a": 5.469, "b": 13.925, "c": 4.85}, "sites": [["Si", "8b", 0.0971, 0.2023, 0], ["C", "4a", 0, 0, 0.0489], ["N", "8b", 0.0286, 0.0856, 0.0551], ["N", "8b", 0.1257, 0.2281, 0.6543]], "relaxed_in": "r²SCAN", "starting_structure": "a calculated one from the Materials Project"}, "ground_state": {"method": "r²SCAN", "program": "our DFT code", "energy_above_hull_meV_per_atom": 85, "magnetic_order": "none"}, "notes_on_the_results": {"notes": ["There are imaginary modes at 1 of the 12 wavevectors that were calculated. The lowest calculated mode is 43i cm⁻¹ at the zone-boundary point q = (0, 0, 1) ≡ (0, 1, 0). It has 64% of its kinetic energy on N and 36% on Si, and moves the atoms mostly along a. N moves furthest. So the crystal would distort at 0 K, unless zero-point motion prevents it. Heat can make such a structure stable, which harmonic phonons can't show.", "The sums over the modes don't count as values, since they need every mode to be real. With every imaginary mode taken as a real one of the same size, the sums over the zone give a mean frequency of 654 cm⁻¹, a zero-point energy of 121.7 meV per atom, and at 298 K an entropy of 12.8 and a heat capacity of 14.0 J/(K·mol of atoms). The lowest gap in the spectrum runs from 720 to 749 cm⁻¹."]}, "run_times": {"this_property": ["Our DFT code, r²SCAN single point, 25 runs (14 atoms, 96 k-points): 8 to 19 s each on 4 vCPUs (AMD EPYC), summing to 6.2 min.", "Our DFT code, r²SCAN single point, 172 runs: from 6 s (28 atoms, 48 k-points) to 40 s (84 atoms, 16 k-points) on 16 vCPUs, summing to 56 min.", "Our DFT code, r²SCAN DFPT permittivity and Born charges with their ground state (14 atoms, 75 k-points, further k-points of its own for the field's response): 8 s on 16 vCPUs (AMD EPYC).", "phonopy, phonon spectrum and thermal properties from given force constants (14 atoms): 5 s on 4 vCPUs (AMD EPYC).", "phonopy, phonon density of states from given force constants (14 atoms): 3 s on 4 vCPUs (AMD EPYC).", "phonopy, phonon dispersion from given force constants (14 atoms): 2 s on 4 vCPUs (AMD EPYC).", "Together these used 15 vCPU-hours."]}}